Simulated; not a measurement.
{"formula": "KSb(PO4)2", "space_group": "R-3", "property": "Seebeck coefficient against doping and temperature", "of": {"carriers": "electrons"}, "method": {"name": "Boltzmann equation at a constant relaxation time, on r²SCAN's bands with spin–orbit coupling", "program": "The DFT code and BoltzTraP2 26.3.1", "known_error": "In our only tests with gaps over 1 eV in r²SCAN, on three oxides and TiCoSb, whose gaps reach 2.2 eV, it fell short of all 14 measured coefficients, typically by a third. Our checks add no k-points between the lines that a note describes, so a value can occasionally be off by several times what they show, above all where many bands cross near an edge, as in a supercell."}, "notes": ["Each mass is that of one parabolic band with as many electrons and the same conductivity or Seebeck coefficient.", "The values without an axis are for grains of all orientations side by side.", "While one sign of carrier conducts, the coefficient depends on how the relaxation time changes with energy, and not on its length. The second set of values has scattering in proportion to the density of states, which in doped crystals missed measurements by more, nearly always falling short, and sometimes had the wrong sign.", "The highest power factor is sought among the dopings of 10¹⁷ to 10²¹ per cm³ that give the coefficient the carriers' own sign, and leave the Fermi level within 0.5 eV of the gap.", "Doping only moves the Fermi level in the static crystal's bands, which is crude at 10²¹ per cm³. Phonon drag and polarons are left out, and whether the crystal can be so doped or so heated isn't calculated.", "The remaining notes are on the crystal's structure and ground state.", "The gap in r²SCAN is typically 20 to 30% too narrow, by our tests."], "structure": {"cell": {"a": 4.784, "c": 25.423}, "sites": [["K", "3a", 0, 0, 0], ["Sb", "3b", 0, 0, 0.5], ["P", "6c", 0, 0, 0.2355], ["O", "6c", 0, 0, 0.2936], ["O", "18f", 0.017, 0.3787, 0.8792]], "relaxed_in": "r²SCAN", "starting_structure": "a calculated one from the Materials Project"}, "values": {"net_doping_per_cm3": [1e+18, 1e+19, 1e+20, 1e+21], "seebeck_coefficient_microvolt_per_K": {"300 K": [-490, -295, -124, -26], "600 K": [-585, -388, -199, -50], "900 K": [-637, -439, -246, -71]}, "seebeck_coefficient_with_scattering_by_density_of_states_microvolt_per_K": {"300 K": [-435, -241, -74, -3], "600 K": [-522, -324, -137, -5], "900 K": [-576, -378, -185, -20]}, "seebeck_coefficient_by_axis_microvolt_per_K": {"a": {"300 K": [-494, -299, -128, -31], "600 K": [-593, -396, -208, -56], "900 K": [-646, -448, -254, -78]}, "c": {"300 K": [-479, -284, -106, 34], "600 K": [-551, -353, -159, 29], "900 K": [-591, -392, -195, 0]}}, "conductivity_over_relaxation_time_1e18_per_ohm_m_s": {"300 K": [0.027, 0.27, 2.4, 14], "600 K": [0.022, 0.22, 2.0, 12], "900 K": [0.017, 0.17, 1.6, 9.8]}, "conductivity_over_relaxation_time_by_axis_1e18_per_ohm_m_s": {"a": {"300 K": [0.031, 0.31, 2.9, 19], "600 K": [0.027, 0.26, 2.5, 17], "900 K": [0.021, 0.21, 2.0, 13]}, "c": {"300 K": [0.019, 0.18, 1.6, 2.9], "600 K": [0.013, 0.13, 1.1, 2.8], "900 K": [0.0081, 0.08, 0.7, 2.4]}}, "fermi_level_above_the_conduction_band_bottom_eV": {"300 K": [-0.08, -0.02, 0.07, 0.26], "600 K": [-0.23, -0.11, 0.03, 0.25], "900 K": [-0.4, -0.22, -0.04, 0.21]}, "conductivity_mass_in_electron_masses": {"300 K": [1.0, 1.1, 1.2, 2.1], "600 K": [1.3, 1.3, 1.4, 2.4], "900 K": [1.7, 1.7, 1.8, 2.9]}, "seebeck_mass_in_electron_masses": {"300 K": [0.98, 0.98, 1.0, 0.87], "600 K": [1.0, 1.0, 1.0, 0.83], "900 K": [1.0, 1.0, 1.0, 0.82]}, "highest_power_factor_over_relaxation_time_1e10_W_per_m_K2_s": {"300 K": 3.8, "600 K": 8.4, "900 K": 11}, "doping_at_that_power_factor_per_cm3": {"300 K": 8e+19, "600 K": 2e+20, "900 K": 2e+20}, "seebeck_coefficient_at_that_power_factor_microvolt_per_K": {"300 K": -141, "600 K": -162, "900 K": -178}, "gap_of_these_bands_eV": 4.07}, "ground_state": {"method": "r²SCAN", "program": "dft", "energy_above_hull_meV_per_atom": 0, "magnetic_order": "none"}, "notes_on_the_results": {"notes": ["The bands have a gap of 4.07 eV, against a gap of 4.08 eV without spin–orbit coupling.", "Within 0.3 eV of their bottom, the conduction bands have minima at Γ (one valley).", "The sums count the calculated bands' states within 1.2 eV of the band edges, with BoltzTraP2's limit on the Fermi function's argument (fd._FD_XMAX) set to 60. For the second set, our script finds the mean squared velocity at each energy in bins of 0.005 meV, on up to eight randomly shifted k-meshes.", "BoltzTraP2 interpolated the bands from 258 k-points that symmetry leaves distinct, and misses further points near the edges by about 1 meV. The crystal's lattice planes lie up to 8.5 Å apart, so each k-point near a band edge was put on a line of 16 across the zone, at right angles to those planes. As a check, the sums were repeated with lines of half as many, and with a Fourier series that is smoother from one line to the next, each time with other random shifts. That changes the given tables of Seebeck coefficients and conductivities by 1% or less, with a coefficient's size taken as at least 86 μV/K and at most 500."]}, "run_times": {"this_property": ["r²SCAN+SOC single point with band energies, 2 runs (12 atoms, 64 k-points): 17 s (bands at 46 k-points) and 17 s (bands at 64 k-points) on 16 vCPUs (Intel Xeon).", "r²SCAN+SOC single point with band energies (12 atoms, 64 k-points, bands at 186 k-points): 67 s on 4 vCPUs (Intel Xeon).", "BoltzTraP2, band interpolation and Boltzmann transport, 3 runs (12 atoms, 7 bands): from 12 s (130 irreducible k-points) to 14 s (258 irreducible k-points) on 4 vCPUs (AMD EPYC), summing to 38 s.", "BoltzTraP2, band interpolation and search for valleys (12 atoms, 7 bands, 78 irreducible k-points): 2 s on 4 vCPUs (AMD EPYC).", "Together these used 16 vCPU-minutes."]}}